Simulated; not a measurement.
{"formula": "ErCoGe2", "space_group": "Cmcm", "property": "Bader charges", "method": {"name": "r²SCAN, with Bader's analysis of the density", "program": "our DFT code", "known_error": "In our tests on ten compounds of lanthanides with 4f in the core, our DFT code's charge on the lanthanide was 0.03 to 0.08 e higher than VASP's, and no other element's differed by more."}, "notes": ["Sites are numbered by element in the order of the structure's list, and are given only where an element's atoms differ by 0.05 e or more.", "A Bader charge is not an oxidation state: in a salt it's usually smaller, and in an alloy it also counts how the atoms share the space.", "Our own script averages the atoms' charges, and gives any maximum of the density on a bond between two like atoms of a non-metal or metalloid to those atoms.", "Electrons between the atoms, as in an electride, count as an atom's unless the density has a maximum there.", "The remaining notes are on the crystal's structure and ground state.", "A real form can lie above another if it is made at high pressure or temperature. DFT can also misrank two forms, as r²SCAN puts rutile above anatase, and hcp Co above bcc.", "Er is calculated as trivalent, with its 4f electrons held in the core, so their moment and levels are left out. Its PAW file is pslibrary's, regenerated with an added f projector that was set by agreement with VASP.", "r²SCAN puts the magnetic metals Cr, Fe and Co too low in energy beside many of their compounds, so one that has been made can seem unstable, most of all where that element is among its competing phases."], "structure": {"cell": {"a": 4.078, "b": 16.43, "c": 4.095}, "sites": [["Er", "4c", 0, 0.1105, 0.25], ["Co", "4c", 0, 0.32, 0.25], ["Ge", "4c", 0, 0.4556, 0.25], ["Ge", "4c", 0, 0.7493, 0.25]], "relaxed_in": "r²SCAN", "starting_structure": "a calculated one from the Materials Project"}, "values": {"mean_charges_e": {"Er": 1.65, "Co": -0.58, "Ge": -0.53}, "charges_of_unlike_sites_e": {"Ge1": -0.79, "Ge2": -0.27}, "mean_basin_volumes_Å3": {"Er": 15.9, "Co": 14.0, "Ge": 19.3}}, "ground_state": {"method": "r²SCAN", "program": "our DFT code", "energy_above_hull_meV_per_atom": 25, "magnetic_order_without_4f_moments": "none"}, "notes_on_the_results": {"notes": ["The remaining notes are on the crystal's structure and ground state.", "Another structure of this formula, one built by analogy in space group Immm, lies 16 meV per atom below the crystal."]}, "run_times": {"this_property": ["Our DFT code, r²SCAN single point with Bader charges (8 atoms, 630 k-points): 48 s on 4 vCPUs (AMD EPYC)."]}}